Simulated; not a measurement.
{"formula": "HfFe4B", "space_group": "P6/mmm", "property": "relaxed structure and formation energy", "method": {"name": "r²SCAN", "program": "dft", "known_error": "On magnetic metals in our tests, it missed measured formation enthalpies by 0.08 eV per atom and volumes by 2% on average. Its competing phases and elements may have used any of our builds. Put on one zero, their energies agreed within 0.13 meV per atom in nine of ten, but about one magnetic run in fifty ended in another state."}, "notes": ["A learned potential took the relaxation's first steps, and DFT finished it. No distortion of lower symmetry was looked for, except any that an order of spins or orbitals brings, so the crystal may be unstable against one.", "The values with spin–orbit coupling rest on a further run, with no atom moved and the spins started along c. All the others leave it out.", "The hull is built from a list of measured and predicted phases of these elements, in the same method. Most of those were relaxed by a learned potential and then loosely by DFT, which in a few left the potential's cell as it was.", "In our tests the cohesive energies of 22 transition metals missed by 0.4 eV per atom on average, and a compound carries its elements' errors in proportion.", "The states at the Fermi level are averaged over about 0.1 eV.", "A label such as Hf1 counts that element's sites, in the structure's order.", "The formation energy is relative to hcp Hf, ferromagnetic bcc Fe and α-rhombohedral B.", "Our list of phases has no other structure of this formula, so none was compared.", "r²SCAN puts the magnetic metals Cr, Fe and Co too low in energy beside many of their compounds, so one that has been made can seem unstable, most of all where that element is among its competing phases. In our tests, the formation energies of CoSb, Co₂P, Zr₂Co, HfCo₂, FeGe, FeSi and Cr₃Si lay about 0.1 to 0.2 eV per atom above measured ones, but those of Pt's alloys with Cr or Fe (CrPt₃, FePt, FePt₃ and Fe₃Pt) lay about as far below.", "r²SCAN can give a metal moments that are too large, or that the real one lacks, and can choose the wrong order."], "caution": "Some of these results are doubtful; see the notes after them.", "values": {"formation_energy_eV_per_atom": -0.178, "energy_above_hull_meV_per_atom": 155, "cohesive_energy_eV_per_atom": 5.38, "band_gap_eV": 0.0, "states_at_fermi_level_per_eV_per_atom": 0.49, "unenhanced_sommerfeld_coefficient_mJ_per_K2_per_mol_of_atoms": 1.16, "density_g_per_cm3": 9.44, "volume_Å3_per_atom": 12.1, "magnetic_order": "ferromagnetic", "kind_of_order_is_decided_in_this_method": false, "net_moment_μB_per_formula_unit": 8.0, "formation_energy_with_spin_orbit_eV_per_atom": -0.179, "band_gap_with_spin_orbit_eV": 0.0, "states_at_fermi_level_with_spin_orbit_per_eV_per_atom": 0.48, "dimensions_of_bonding": 3, "is_polar": false, "nearest_neighbours_Å": {"Fe–B": 2.07, "Fe–Fe": 2.44, "Hf–B": 2.82, "Hf–Fe": 2.82}, "neighbours": {"Hf1": "18 Fe (6 at 2.82 and 12 at 3.15 Å) and 2 Hf at 3.50 Å", "Hf2": "6 B at 2.82 Å, 12 Fe at 2.88 Å and 2 Hf at 3.50 Å", "Fe1": "9 Fe (6 at 2.44 and 3 at 2.82 Å) and 3 Hf at 2.82 Å", "Fe2": "2 B at 2.07 Å (86° apart), 6 Fe (2 at 2.44 and 4 at 2.45 Å) and 4 Hf (2 at 2.88 and 2 at 3.15 Å) [1 more Fe at 3.03 Å]", "B": "6 Fe at 2.07 Å and 3 Hf at 2.82 Å [BFe₆Hf₃ tricapped trigonal prism]"}, "lowest_mixture_of_other_formulas": [{"formula": "HfFe5", "space_group": "F-43m", "share_of_atoms": 0.5, "formation_energy_eV_per_atom": -0.133, "structure_is_by_analogy": true}, {"formula": "HfB2", "space_group": "P6/mmm", "share_of_atoms": 0.25, "formation_energy_eV_per_atom": -1.07, "structure_is_from": "the Materials Project"}, {"formula": "Fe", "share_of_atoms": 0.25}], "energy_above_that_mixture_meV_per_atom": 155}, "structure": {"cell": {"a": 4.892, "c": 7.007}, "sites": [["Hf", "1a", 0, 0, 0], ["Hf", "1b", 0, 0, 0.5], ["Fe", "2c", "1/3", "2/3", 0], ["Fe", "6i", 0.5, 0, 0.2839], ["B", "2d", "1/3", "2/3", 0.5]], "relaxed_in": "r²SCAN", "before_relaxation": {"source": "a calculated one from the Alexandria database", "space_group": "P6/mmm", "cell": {"a": 4.863, "c": 7.019}, "sites": [["Hf", "1a", 0, 0, 0], ["Hf", "1b", 0, 0, 0.5], ["Fe", "2c", "1/3", "2/3", 0], ["Fe", "6i", 0.5, 0, 0.2839], ["B", "2d", "1/3", "2/3", 0.5]]}}, "notes_on_the_results": {"notes": ["The magnetic order is undecided, since the lowest states are too close to rank with confidence."]}, "run_times": {"relaxation_and_ground_state": ["The learned potential PET-OMat, first guess at the structure, which DFT may not use (12 atoms): 9 s on 4 vCPUs (Intel Xeon).", "r²SCAN single point, 4 runs (12 atoms, spin-polarised): from 27 s (100 k-points) to 3.8 min (384 k-points, light settings) on 4 vCPUs (Intel Xeon), summing to 6.8 min.", "r²SCAN single point (12 atoms, 384 k-points, spin-polarised, light settings): 4.9 min on 16 vCPUs (AMD EPYC).", "r²SCAN relaxation, 6 runs (spin-polarised): from 9 s (12 atoms, 384 k-points, 6 steps) to 1.8 min (12 atoms, 384 k-points, 19 steps) on 16 vCPUs, summing to 4.3 min.", "r²SCAN single point, 7 runs (12 atoms, light settings): from 10 s (384 k-points) to 39 s (384 k-points, spin-polarised) on 4 vCPUs (Intel Xeon), summing to 3.0 min.", "r²SCAN single point, 25 runs (spin-polarised): from 9 s (12 atoms, 800 k-points) to 60 s (12 atoms, 384 k-points, light settings) on 16 vCPUs, summing to 9.4 min.", "r²SCAN single point with band energies (12 atoms, 800 k-points, bands at 152 k-points, spin-polarised): 19 s on 16 vCPUs (AMD EPYC).", "r²SCAN single point with density of states (12 atoms, 144 k-points, 1,152-point k-mesh for the density of states, spin-polarised): 9 s on 16 vCPUs (AMD EPYC).", "r²SCAN+SOC single point with density of states (12 atoms, 144 k-points, 1,152-point k-mesh for the density of states): 46 s on 16 vCPUs (Intel Xeon).", "Together these used 6.0 vCPU-hours."]}}